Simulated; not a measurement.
{"formula": "Ti3CoPt2", "space_group": "P4/mmm", "property": "electric field gradients and quadrupole couplings", "method": {"name": "r²SCAN", "program": "dft", "known_error": "These runs use the DFT code's usual PAW data, as the ground state did."}, "notes": ["The gradients are for atoms at rest. Vzz is the tensor's principal value of largest size. A coupling is the size of eQVzz/h, for the isotope's tabulated quadrupole moment Q (Stone, IAEA, INDC(NDS)-0833, 2021). A site's number counts its element's sites in the structure's order.", "Spin–orbit coupling is left out, which can move the gradients at and beside Pt. In our tests it moved some heavy elements' by next to nothing, and Bi's in Bi₂Se₃ by over half.", "We haven't compared a gradient at Pt with measurement, so the known error doesn't cover it.", "The gradients are those of the magnetic state, whose order, uneven filling of the orbitals or slight distortion can give a site a gradient or an asymmetry that the structure's symmetry forbids. Where it makes a site's atoms differ, the largest is given. An NQR line leaves out the hyperfine field of that order, which would split it.", "The remaining notes are on the crystal's structure and ground state.", "r²SCAN puts the magnetic metals Cr, Fe and Co too low in energy beside many of their compounds, so one that has been made can seem unstable, most of all where that element is among its competing phases.", "r²SCAN can give a metal moments that are too large, or that the real one lacks, and can choose the wrong order."], "caution": "Some of these results are doubtful; see the notes after them.", "structure": {"cell": {"a": 2.894, "c": 10.559}, "sites": [["Ti", "1a", 0, 0, 0], ["Ti", "2g", 0, 0, 0.3547], ["Co", "1d", 0.5, 0.5, 0.5], ["Pt", "2h", 0.5, 0.5, 0.183]], "relaxed_in": "r²SCAN", "starting_structure": "a calculated one from the Alexandria database"}, "values": {"sites": {"Ti1": {"Vzz_1e21_V_per_m2": 0.54, "asymmetry": 0.0, "isotope": "49Ti", "quadrupole_coupling_size_MHz": 3.24, "highest_NQR_line_MHz": 0.694}, "Ti2": {"Vzz_1e21_V_per_m2": 0.67, "asymmetry": 0.0, "isotope": "49Ti", "quadrupole_coupling_size_MHz": 3.98, "highest_NQR_line_MHz": 0.852}, "Co": {"Vzz_1e21_V_per_m2": 3.6, "asymmetry": 0.0, "isotope": "59Co", "quadrupole_coupling_size_MHz": 36.5, "highest_NQR_line_MHz": 7.83}, "Pt": {"Vzz_1e21_V_per_m2": -9.64, "asymmetry": 0.0, "Vzz_axis": "along c"}}}, "ground_state": {"method": "r²SCAN", "program": "dft", "energy_above_hull_meV_per_atom": 55, "magnetic_order": "ferromagnetic", "kind_of_order_is_decided_in_this_method": false}, "notes_on_the_results": {"notes": ["By Löwdin's projections in the DFT code, Pt's d orbitals hold 8.93 electrons, and dxy + dx²−y² − (dxz + dyz)/2 − dz² is −0.01, with z along the axis of Vzz. These counts move charge from anions to cations, so they compare only between sites with like neighbours, and to about 0.03 electron. A positive imbalance makes Vzz more positive, but uneven p orbitals, which aren't counted, often outweigh it.", "The gradient at Pt is what is left of large parts that cancel.", "At Ti1, Ti2 and Co, a coarser mesh of k-points may change the gradient by up to a quarter, or by 0.04 × 10²¹ V/m² where it is small.", "The remaining notes are on the crystal's structure and ground state.", "The magnetic order is undecided, since the lowest states are too close to rank with confidence."]}, "run_times": {"this_property": ["r²SCAN single point with electric field gradients (6 atoms, 4,410 k-points, spin-polarised): 5.5 min on 4 vCPUs (Intel Xeon).", "r²SCAN single point with electric field gradients on a coarser k-mesh as a check (6 atoms, 2,048 k-points, spin-polarised): 3.3 min on 4 vCPUs (Intel Xeon).", "r²SCAN single point (6 atoms, 1,152 k-points, spin-polarised): 7.6 min on 4 vCPUs (AMD EPYC).", "Together these used 66 vCPU-minutes."]}}